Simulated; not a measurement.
{"film": "amorphous In–Ga oxide (In:Ga = 1:1)", "defect": "one F in place of an O", "method": "Plane-wave PAW DFT in our DFT code, at the one k-point (¼, ¼, ¼) and at the film's own fixed lattice. r²SCAN found the structures, with the middle of a smooth cutoff at 330 eV in the searches and then at 540 eV. HSE06, DD-PBE0 and HISS are single points at those structures, at 510 eV. DD-PBE0 has 1/ε∞ = 0.275 of exact exchange, by the film's calculated ε∞, and HISS is a double range-separated hybrid. An even number of electrons was relaxed without spin, and then tested for a lower magnetic state in r²SCAN, but not in the hybrids. \"HSE06, relaxed\" is no single point, but has each structure converged again in HSE06. At each charge DFT relaxed starting structures about the site. Where a first round of those gave a form of the wanted sort, with an even number of electrons, a learned potential proposed more. The lowest form of that sort was taken, which needn't be the lowest in the cell. Where hops were searched, it then settled, step by step, into any lower minimum that it reaches with its charge kept, either over less than 0.2 eV or, if that minimum is no hop away, by a way no higher than its lowest hop. The film wasn't annealed about it. At +1 it's the ion F⁻ at the chosen O's site, or within 2.5 Å of it. At −1, r²SCAN searched for a form that traps two further electrons on metals, of which one lies within 4.2 Å of that site or of the ion. Where there is none, or the level (+1/−1) lies over the conduction edge, it's a shallow donor as far as this search shows, and any such trap is at most metastable. Its starts had the ion at or beside its site, so that form and level are for an ion that has had no time to diffuse away. Parting into a neutral vacancy and a distant ion is often lower, and is estimated apart, where both were calculated. That adds the vacancy's formation energy to that of the added ion that is its cell's lowest in r²SCAN, with no interaction or barrier. Charge 0 wasn't searched, since all three traps of one electron that we tested gave it to the band in a larger cell. A formation energy has the Fermi level at the same method's conduction edge, counts F from ½F₂ and O from ½O₂ at rest, and has Kumagai and Oba's correction for a charge's images. A level (q/q′) is the Fermi level at which those charges' lowest forms tie. Unless they say otherwise, levels are counted from the same method's conduction edge in the perfect cell, with its atoms at rest, so a positive one is in the band. The valence edge is that cell's highest filled level, and a level under it means that the holes would rather be in the band. Two charges' forms may lie at different places, and what is calculated from both then includes the energy of that move. A site that has no such form, as one that traps nothing, has no value. Two sites that lead to one form count once. Each quantity is over the sites that have it in all the methods shown, if there are at least four, and a method that lacks over a fifth of its sites isn't shown. Any groups are by the metals about the defect's anion, or for a level or a filling about the O that was taken out.", "film's_making": "The film is modelled by 8 cubic, periodic and stoichiometric cells of 180 atoms, with no surface and no hydrogen of their own. A learned potential cooled each from a melt, at 10 K/ps from 1,900 to 700 K, at no pressure. r²SCAN relaxed the cells to zero pressure, though a cube keeps a shear stress of about 1 GPa, and aged them: it put a vacancy (neutral, and +2) or a proton at each O, or a hydride beside each metal atom, relaxed, undid that and relaxed again, and kept any form that was over 0.04 eV lower with no O–O or metal–metal bond. A wider search can still find lower ones. A sputtered or ALD film isn't made so, and its structure may differ.", "known_errors": {"levels": "At 30 sites of ten such defects in three compositions, r²SCAN's search was repeated with up to twice the starts and other random shakes. Of their 55 forms, 51 kept their energy within 0.05 eV. The other four differed by 0.3 to 0.5 eV (20 to 35% of r²SCAN's mean gap), two each way, so a search can miss a lower form. The two that fell were among the five traps beside F or Cl, so the level (+1/−1) may well be too high, there by 0.15 eV. In cells four times as large, relaxed again in r²SCAN at the lower cutoff and with no new search, 55 formation energies moved by 0.13 eV, and 39 levels by 0.12 (root mean squares; both about 9% of that gap). Those of charged added O, of two holes and of two trapped electrons moved by up to 0.5. At the same structures, 16 r²SCAN levels differed in VASP by 0.04 eV, and 47 formation energies by 0.08 (root mean squares; 3 and 6% of that gap). From each method's conduction edge, 27 two-electron levels of added O, and of N, F or Cl in an O's place, lay on average 0.60 eV higher in r²SCAN than in the RPA with G₀W₀'s edge, and 0.42 higher in HSE06 (20 and 14% of G₀W₀'s gap). DD-PBE0's and HISS's differed from the RPA's by 2 and 4% of it (root mean squares)."}, "lab_check": {"levels": "No energy or level of this defect in an amorphous film was compared with a measurement, so those and their trends with composition are unchecked. In crystals, the enthalpies of making ZnF₂ and GaF₃ from their metals' oxides and F₂, with O₂ given off, were compared with measured ones, at 298 K and with r²SCAN's harmonic modes. HSE06's were 2.5% off (0.05 eV for each F; a root mean square), within our bar of 0.2 eV, r²SCAN's and DD-PBE0's 3%, and HISS's 6%. In crystalline In₂O₃ and ZnO, r²SCAN's search found no form that traps further electrons. That agrees with measured films of In₂O₃ and (Mg,Zn)O, in which F is a shallow donor, though most of their F gives no carrier. HSE06's gap of amorphous InGaZnO₄ is 21% under measured ones, and DD-PBE0's and HISS's are 8 to 9% over."}, "density_g/cm³": 6.02, "sites": "16 in 8 cells, each an O that was chosen at random, apart from its cell's others", "of_which_are_in_a_lower_form_of_their_cell,_to_which_the_defect_led,_and_needn't_be_typical": 1, "of_which_had_their_hops_searched,_and_so_could_settle_lower": 16, "mean_gap_eV": {"r²SCAN": 1.61, "HSE06": 2.65, "DD-PBE0": 3.59, "HISS": 3.63, "HSE06, relaxed": 2.71}, "sites_with_a_form_from_r²SCAN's_search,_by_charge": {"+1": 16, "−1": 15}, "sites_with_no_trap_for_further_electrons_at_the_defect_in_r²SCAN,_which_alone_searched_them": 1, "sites_with_both_even_charges,_by_the_stablest_at_the_conduction_edge": {"r²SCAN": {"+1": 15}, "HSE06": {"+1": 15}, "DD-PBE0": {"+1": 14, "−1": 1}, "HISS": {"+1": 14, "−1": 1}, "HSE06, relaxed": {"+1": 15}}, "the level (+1/−1) from the conduction edge, in eV": {"sites": 15, "mean": {"r²SCAN": 0.98, "HSE06": 0.82, "DD-PBE0": 0.43, "HISS": 0.53, "HSE06, relaxed": 0.78}, "standard_deviation": {"r²SCAN": 0.3, "HSE06": 0.31, "DD-PBE0": 0.32, "HISS": 0.34, "HSE06, relaxed": 0.31}, "least": {"r²SCAN": 0.39, "HSE06": 0.2, "DD-PBE0": -0.19, "HISS": -0.13, "HSE06, relaxed": 0.17}, "most": {"r²SCAN": 1.57, "HSE06": 1.37, "DD-PBE0": 0.98, "HISS": 1.1, "HSE06, relaxed": 1.33}, "HSE06's_mean_by_the_metals": {"In2Ga": "0.66 at 3 sites", "InGa2": "0.90 at 7 sites"}, "note": "It leaves out the 1 at which r²SCAN found no trap. At 8 of the 15 the trap is shallow in r²SCAN, and a larger cell may not hold it."}, "the formation energy at charge +1, in eV": {"sites": 16, "mean": {"r²SCAN": -0.97, "HSE06": -0.77, "DD-PBE0": -0.38, "HISS": -0.41, "HSE06, relaxed": -0.73}, "standard_deviation": {"r²SCAN": 0.25, "HSE06": 0.25, "DD-PBE0": 0.26, "HISS": 0.28, "HSE06, relaxed": 0.25}, "least": {"r²SCAN": -1.29, "HSE06": -1.15, "DD-PBE0": -0.77, "HISS": -0.87, "HSE06, relaxed": -1.09}, "most": {"r²SCAN": -0.48, "HSE06": -0.27, "DD-PBE0": 0.12, "HISS": 0.14, "HSE06, relaxed": -0.22}, "HSE06's_mean_by_the_metals": {"In2Ga": "-0.77 at 3 sites", "InGa": "-0.84 at 7 sites"}, "note": "At 1 of the 16 sites r²SCAN found no trap for further electrons at the defect."}, "the formation energy at charge −1, in eV": {"sites": 15, "mean": {"r²SCAN": 1.01, "HSE06": 0.87, "DD-PBE0": 0.49, "HISS": 0.66, "HSE06, relaxed": 0.83}, "standard_deviation": {"r²SCAN": 0.56, "HSE06": 0.58, "DD-PBE0": 0.59, "HISS": 0.65, "HSE06, relaxed": 0.57}, "least": {"r²SCAN": 0.15, "HSE06": 0.01, "DD-PBE0": -0.38, "HISS": -0.34, "HSE06, relaxed": -0.01}, "most": {"r²SCAN": 2.21, "HSE06": 2.04, "DD-PBE0": 1.66, "HISS": 1.88, "HSE06, relaxed": 1.97}, "note": "At 1 of the 16 sites r²SCAN found no trap for further electrons at the defect. At 8 of the 15 the trap is shallow in r²SCAN, and a larger cell may not hold it."}, "the Fermi level at which the ion at charge +1 would take two electrons and part into a neutral vacancy and a distant ion, from the conduction edge, in eV": {"sites": 12, "mean": {"r²SCAN": 0.73, "HSE06": 0.59, "DD-PBE0": 0.21, "HISS": 0.35, "HSE06, relaxed": 0.55}, "standard_deviation": {"r²SCAN": 0.21, "HSE06": 0.23, "DD-PBE0": 0.23, "HISS": 0.26, "HSE06, relaxed": 0.22}, "least": {"r²SCAN": 0.37, "HSE06": 0.18, "DD-PBE0": -0.22, "HISS": -0.16, "HSE06, relaxed": 0.14}, "most": {"r²SCAN": 1.03, "HSE06": 0.94, "DD-PBE0": 0.56, "HISS": 0.76, "HSE06, relaxed": 0.89}, "note": "Those that have it needn't be typical."}, "the energy of filling the same site's vacancy from ½F₂, from charge 0 to +1, with electrons at the conduction edge, in eV": {"sites": 12, "mean": {"r²SCAN": -4.64, "HSE06": -4.28, "DD-PBE0": -3.96, "HISS": -4.42, "HSE06, relaxed": -4.23}, "standard_deviation": {"r²SCAN": 0.42, "HSE06": 0.45, "DD-PBE0": 0.46, "HISS": 0.52, "HSE06, relaxed": 0.44}, "least": {"r²SCAN": -5.31, "HSE06": -4.98, "DD-PBE0": -4.66, "HISS": -5.25, "HSE06, relaxed": -4.91}, "most": {"r²SCAN": -4.04, "HSE06": -3.6, "DD-PBE0": -3.26, "HISS": -3.64, "HSE06, relaxed": -3.55}, "note": "Those that have it needn't be typical."}, "the energy of filling the same site's vacancy from ½F₂, from charge +2 to +1, with electrons at the conduction edge, in eV": {"sites": 12, "mean": {"r²SCAN": -4.43, "HSE06": -4.45, "DD-PBE0": -4.92, "HISS": -5.24, "HSE06, relaxed": -4.49}, "standard_deviation": {"r²SCAN": 0.57, "HSE06": 0.58, "DD-PBE0": 0.59, "HISS": 0.65, "HSE06, relaxed": 0.58}, "least": {"r²SCAN": -5.25, "HSE06": -5.24, "DD-PBE0": -5.71, "HISS": -6.07, "HSE06, relaxed": -5.28}, "most": {"r²SCAN": -3.44, "HSE06": -3.55, "DD-PBE0": -4.03, "HISS": -4.3, "HSE06, relaxed": -3.6}, "note": "Those that have it needn't be typical."}}